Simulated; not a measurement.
{"material": "amorphous SiO₂/largely crystalline HfO₂ with an oxide layer of 75% Al and 25% Ce", "family": "dipole layers between amorphous silica and largely crystalline hafnia", "design": {"dopant": "Al", "codopant": "Ce", "share": 25}, "added_cations_1e14_per_cm2": {"Al": 5.44, "Ce": 1.81}, "method": "Learned potentials made this structure. NEP89 quenched the two films, and PET-MAD relaxed them, and then, with every mass set to 25 u, melted the middle of the stack at 5000 K, held it at 3200 K for 4.5 ps, cooled it to 1400 K in 9 ps and then to 100 K, and relaxed it. r²SCAN at 500 eV (PAW, Γ point, dipole correction) then relaxed it for up to 12 steps, towards 0.12 eV/Å. Atoms tagged 0 stayed where the potentials put them, and those tagged 2 moved as one body. The undoped stacks' and crystalline oxides' values were calculated beforehand in the DFT code, with the same PAW files. A threshold shift is the vacuum step of a blank, which is the same stack with a layer of HfO₂, less this stack's.", "check_against_measurements": "This method missed its check: for six elements, differences between mean shifts were 0.32 V off, where 0.25 was allowed and predicting no change gives 0.44. That supports a large change's direction, and not its size. The other quantities are unchecked. Measured with Al alone, in other stacks: +40 mV for each 10¹⁴/cm² (Suarez-Segovia et al., IEEE Electron Device Letters), and +0.12 V for 0.56 nm of its oxide (Zheng et al., IEEE Transactions on Electron Devices, 2022). No measured shift was compared for Ce.", "limits": "There is no silicon channel, gate metal or fixed charge, and the layer was put at the interface by hand. The potentials have no explicit long-range electrostatics. PET-MAD's energies favour large dipoles more than r²SCAN's do, so it probably exaggerates differences between layers. The slab's free faces can set its gap. The melt's height is fixed by an assumed volume for each oxide, which the added thickness mostly repeats.", "note": "This is one small glass. Its step scatters from glass to glass by 0.6 to 1.2 V, depending on the layer, so only the mean of many is a prediction. A state's shares are as the DFT code divides it among the atoms, and another division would give other shares.", "zero_of_the_shifts": "The blank only adds HfO₂ to HfO₂, which should shift nothing, yet its vacuum step lies 0.26 ± 0.05 V from that of the stack with no layer, for an unknown cause. So the zero of these shifts is unsure by about that much, and those from the blank were mostly more negative than the measured ones. This layer's mean shift is negative from the blank and positive from the stack with no layer, so the calculation doesn't show which way it moves a threshold.", "threshold_shift_of_all_cells_V": {"mean": -0.021, "standard_error": 0.073, "cells": 122, "mean_from_the_stack_with_no_layer": 0.248}, "r2SCAN": {"vacuum_step_hafnia_less_silica_eV": -2.456, "slab_gap_eV": 1.148, "highest_filled_state_shares": {"O": 0.95, "Si": 0.02, "Hf": 0.0, "Al": 0.02, "Ce": 0.0}, "lowest_empty_state_shares": {"O": 0.04, "Si": 0.0, "Hf": 0.0, "Al": 0.0, "Ce": 0.96}, "threshold_shift_V": 0.812, "largest_force_left_eV_per_angstrom": 0.087, "dopants": {"Al": {"effective_coordination_number": 4.03, "oxygen_bond_angstrom": 1.779, "share_of_its_oxygens_on_Si": 0.33, "share_of_its_oxygens_on_Hf": 0.62}, "Ce": {"effective_coordination_number": 4.29, "oxygen_bond_angstrom": 2.221, "share_of_its_oxygens_on_Si": 0.27, "share_of_its_oxygens_on_Hf": 0.91}}, "Si_O_Si_bridges": 43, "oxygens_on_one_Si": 10, "O_O_bonds": 0}, "structure_from_the_learned_potentials": {"cell_angstrom": [10.5, 10.5, 29.0], "elements": "O O O O O O Si Si Si O O O Si O Si Si Si Si O O O O O Si O O O Si O O Si O O O Si O O O Si O O Si O O O O O Si Si O Si O O O O O Si O O Si O Si O Si Si Si O O Si O O O O Hf Hf O Hf Hf O O Hf O O O Hf O O O O O O O Hf O Hf O O O O O Hf Hf O O O Hf Hf Hf O Hf O Hf O O O Hf O Hf O O O O O Hf O O O O O Hf O O Hf O Hf O O O Hf O O Hf Hf O Al O O O O O Al O O Ce Al Al O Al O O O Al O O Ce", "tags": "110011000000110100011000011101011011011011000001000010111000010101010111122221121222212121222121212221222112111121121212212111122212111111112212111111111111111111111", "positions_angstrom": [[3.135, 4.819, 13.176], [3.122, 5.48, 10.603], [2.245, 6.961, 5.995], [9.739, 0.756, 5.208], [0.769, 1.14, 11.215], [6.801, 10.078, 10.482], [4.377, 3.445, 6.776], [8.325, 4.834, 6.556], [2.793, 5.748, 6.923], [3.972, 4.904, 6.144], [1.731, 2.239, 8.846], [9.006, 8.667, 5.536], [6.532, 1.904, 13.373], [5.126, 8.808, 12.083], [6.05, 4.673, 8.784], [6.512, 9.672, 12.083], [5.438, 9.182, 6.612], [8.047, 7.608, 6.333], [8.058, 1.578, 6.979], [2.339, 3.133, 11.278], [3.63, 7.955, 10.262], [2.16, 9.079, 7.745], [0.265, 2.458, 6.785], [9.608, 6.411, 8.567], [4.755, 3.789, 8.336], [7.057, 4.034, 9.872], [5.225, 5.379, 14.819], [1.028, 10.038, 11.27], [3.973, 8.956, 5.937], [8.638, 4.627, 11.97], [6.451, 1.424, 6.857], [7.151, 2.511, 11.985], [10.446, 4.213, 17.956], [10.213, 9.863, 7.415], [9.978, 4.829, 11.12], [10.438, 3.497, 10.317], [1.187, 9.284, 5.338], [5.501, 6.053, 9.463], [4.114, 6.24, 15.538], [9.506, 5.06, 7.669], [9.618, 6.046, 10.12], [2.402, 4.66, 11.756], [5.422, 9.258, 8.255], [1.712, 4.614, 7.395], [3.032, 2.526, 6.662], [6.487, 8.022, 6.206], [5.645, 2.652, 6.144], [3.959, 6.509, 9.692], [9.346, 2.083, 6.119], [3.34, 6.514, 8.236], [2.411, 8.58, 6.21], [6.914, 4.845, 7.403], [5.26, 2.747, 13.856], [8.411, 7.38, 7.942], [0.828, 9.631, 9.749], [7.724, 8.926, 12.847], [1.188, 2.443, 10.372], [0.404, 7.352, 8.339], [8.251, 6.157, 5.62], [1.647, 2.975, 7.417], [6.047, 0.08, 6.053], [3.882, 9.264, 11.148], [5.942, 1.275, 8.389], [7.157, 4.044, 11.506], [10.173, 9.781, 5.794], [5.676, 10.456, 9.337], [8.738, 3.546, 5.635], [4.301, 0.036, 10.205], [0.667, 8.96, 8.359], [6.054, 0.431, 12.956], [2.507, 9.693, 11.877], [7.732, 1.796, 14.438], [6.884, 9.586, 18.233], [1.962, 4.559, 22.26], [8.959, 4.553, 22.266], [0.21, 0.418, 21.968], [0.215, 7.143, 23.361], [8.652, 0.303, 18.239], [5.383, 9.659, 20.136], [7.213, 5.668, 21.981], [10.218, 8.77, 16.065], [7.213, 0.419, 21.975], [5.464, 5.999, 23.792], [0.194, 3.139, 21.777], [3.711, 1.89, 23.361], [8.854, 9.65, 20.052], [1.96, 0.75, 23.778], [9.139, 1.841, 19.501], [5.458, 3.187, 23.745], [1.934, 9.144, 20.106], [1.97, 8.443, 23.724], [3.729, 8.392, 21.772], [0.206, 1.891, 23.36], [5.469, 7.071, 20.001], [3.72, 7.145, 23.36], [2.344, 0.256, 16.208], [8.966, 8.44, 23.738], [5.494, 4.305, 20.161], [1.966, 6.003, 23.784], [1.953, 3.189, 23.727], [5.465, 9.804, 22.256], [0.126, 8.335, 19.596], [8.962, 0.745, 23.786], [3.714, 0.419, 21.966], [5.47, 8.441, 23.736], [7.257, 3.006, 19.608], [7.127, 8.228, 19.723], [5.464, 4.554, 22.268], [1.526, 8.038, 16.118], [5.413, 5.647, 18.559], [2.735, 5.528, 16.13], [3.748, 8.295, 19.654], [5.456, 0.744, 23.784], [9.727, 1.832, 16.493], [3.297, 6.522, 18.858], [7.209, 1.891, 23.368], [1.948, 4.274, 20.038], [8.961, 9.804, 22.259], [5.338, 9.328, 15.534], [8.968, 5.997, 23.79], [3.719, 3.14, 21.779], [1.888, 3.034, 16.82], [3.717, 5.667, 21.976], [2.08, 5.146, 18.066], [7.086, 6.923, 18.112], [8.892, 7.126, 19.857], [3.953, 4.167, 18.169], [8.952, 3.188, 23.744], [7.207, 3.138, 21.783], [1.963, 9.808, 22.252], [10.383, 9.559, 17.992], [0.211, 5.665, 21.975], [3.849, 2.819, 19.658], [5.932, 4.854, 12.133], [0.239, 3.023, 19.696], [9.01, 4.353, 20.128], [1.828, 1.843, 19.147], [9.122, 7.222, 16.759], [3.331, 9.1, 16.072], [0.577, 6.605, 18.647], [0.209, 8.39, 21.775], [7.217, 7.144, 23.367], [8.964, 5.817, 18.351], [7.219, 8.389, 21.778], [5.582, 0.494, 18.8], [3.448, 7.431, 14.649], [8.374, 10.025, 16.3], [5.557, 1.809, 20.103], [10.464, 9.137, 11.978], [9.942, 10.192, 14.453], [9.41, 8.968, 13.257], [0.832, 5.233, 12.031], [4.124, 1.365, 18.155], [1.222, 6.208, 14.47], [4.899, 4.381, 13.452], [0.222, 3.283, 16.387], [0.195, 4.622, 15.222], [8.91, 0.898, 15.238], [3.964, 9.178, 17.924], [10.024, 7.616, 14.262], [4.945, 6.835, 16.811], [2.505, 1.497, 17.413], [7.012, 1.525, 18.176], [7.232, 4.486, 18.215], [6.802, 8.229, 16.217]]}, "structure_after_r2SCAN": {"cell_angstrom": [10.5, 10.5, 29.0], "elements": "O O O O O O Si Si Si O O O Si O Si Si Si Si O O O O O Si O O O Si O O Si O O O Si O O O Si O O Si O O O O O Si Si O Si O O O O O Si O O Si O Si O Si Si Si O O Si O O O O Hf Hf O Hf Hf O O Hf O O O Hf O O O O O O O Hf O Hf O O O O O Hf Hf O O O Hf Hf Hf O Hf O Hf O O O Hf O Hf O O O O O Hf O O O O O Hf O O Hf O Hf O O O Hf O O Hf Hf O Al O O O O O Al O O Ce Al Al O Al O O O Al O O Ce", "tags": "110011000000110100011000011101011011011011000001000010111000010101010111122221121222212121222121212221222112111121121212212111122212111111112212111111111111111111111", "positions_angstrom": [[3.002, 4.908, 13.221], [3.056, 5.533, 10.639], [2.245, 6.961, 5.995], [9.739, 0.756, 5.208], [0.732, 1.151, 11.124], [6.72, 10.186, 10.521], [4.377, 3.445, 6.776], [8.325, 4.834, 6.556], [2.793, 5.748, 6.923], [3.972, 4.904, 6.144], [1.731, 2.239, 8.846], [9.006, 8.667, 5.536], [6.343, 2.042, 13.445], [5.047, 8.912, 12.108], [6.05, 4.673, 8.784], [6.405, 9.817, 12.112], [5.438, 9.182, 6.612], [8.047, 7.608, 6.333], [8.058, 1.578, 6.979], [2.255, 3.2, 11.304], [3.63, 7.973, 10.256], [2.16, 9.079, 7.745], [0.265, 2.458, 6.785], [9.608, 6.411, 8.567], [4.755, 3.789, 8.336], [6.991, 4.087, 9.961], [4.805, 5.544, 15.017], [0.955, 10.059, 11.297], [3.973, 8.956, 5.937], [8.586, 4.675, 12.011], [6.451, 1.424, 6.857], [7.018, 2.634, 12.089], [9.818, 4.496, 18.247], [10.213, 9.863, 7.415], [9.907, 4.845, 11.122], [10.384, 3.523, 10.312], [1.187, 9.284, 5.338], [5.47, 6.042, 9.477], [3.642, 6.327, 15.751], [9.506, 5.06, 7.669], [9.568, 6.063, 10.124], [2.308, 4.73, 11.793], [5.422, 9.258, 8.255], [1.712, 4.614, 7.395], [3.032, 2.526, 6.662], [6.487, 8.022, 6.206], [5.645, 2.652, 6.144], [3.934, 6.516, 9.701], [9.346, 2.083, 6.119], [3.34, 6.514, 8.236], [2.411, 8.58, 6.21], [6.914, 4.845, 7.403], [5.089, 2.913, 13.912], [8.411, 7.38, 7.942], [0.651, 9.452, 9.851], [7.639, 9.112, 12.862], [1.155, 2.486, 10.352], [0.404, 7.352, 8.339], [8.251, 6.157, 5.62], [1.647, 2.975, 7.417], [6.047, 0.08, 6.053], [3.826, 9.302, 11.115], [5.942, 1.275, 8.389], [7.064, 4.162, 11.598], [10.173, 9.781, 5.794], [5.628, 10.476, 9.325], [8.738, 3.546, 5.635], [4.227, 0.062, 10.152], [0.667, 8.96, 8.359], [5.91, 0.555, 13.014], [2.452, 9.72, 11.835], [7.495, 1.952, 14.569], [6.316, 9.903, 18.531], [1.355, 4.916, 22.601], [8.352, 4.91, 22.607], [-0.397, 0.775, 22.309], [-0.392, 7.5, 23.702], [8.108, 0.624, 18.501], [4.79, 9.999, 20.461], [6.606, 6.025, 22.322], [9.699, 8.834, 16.377], [6.606, 0.776, 22.316], [4.857, 6.356, 24.133], [-0.413, 3.497, 22.118], [3.104, 2.247, 23.702], [8.266, 9.99, 20.37], [1.353, 1.107, 24.119], [8.578, 2.162, 19.778], [4.852, 3.544, 24.086], [1.336, 9.44, 20.416], [1.363, 8.8, 24.065], [3.122, 8.749, 22.113], [-0.401, 2.248, 23.701], [4.861, 7.408, 20.345], [3.113, 7.502, 23.701], [1.721, 0.366, 16.693], [8.359, 8.797, 24.079], [4.896, 4.645, 20.51], [1.359, 6.36, 24.125], [1.347, 3.546, 24.068], [4.858, 10.162, 22.597], [-0.481, 8.628, 19.939], [8.355, 1.102, 24.127], [3.108, 0.776, 22.307], [4.863, 8.798, 24.077], [6.677, 3.326, 19.951], [6.537, 8.569, 20.065], [4.858, 4.911, 22.61], [1.002, 8.086, 16.526], [4.802, 5.961, 18.915], [2.271, 5.596, 16.358], [3.154, 8.599, 19.991], [4.85, 1.102, 24.124], [9.174, 1.975, 16.86], [2.698, 6.834, 19.14], [6.602, 2.248, 23.709], [1.348, 4.604, 20.332], [8.354, 10.161, 22.6], [4.682, 9.493, 15.764], [8.361, 6.354, 24.131], [3.112, 3.497, 22.12], [1.27, 3.196, 17.288], [3.11, 6.024, 22.317], [1.502, 5.45, 18.337], [6.471, 7.255, 18.47], [8.281, 7.447, 20.182], [3.359, 4.46, 18.53], [8.346, 3.545, 24.084], [6.6, 3.495, 22.124], [1.356, 10.166, 22.593], [9.752, 9.739, 18.274], [-0.396, 6.022, 22.316], [3.234, 3.124, 20.014], [5.904, 5.016, 12.311], [-0.344, 3.354, 20.036], [8.419, 4.677, 20.467], [1.232, 2.084, 19.618], [8.466, 7.387, 16.987], [2.725, 9.23, 16.42], [-0.049, 6.892, 18.977], [-0.398, 8.747, 22.116], [6.61, 7.502, 23.708], [8.349, 6.109, 18.684], [6.612, 8.746, 22.118], [5.018, 0.838, 19.175], [2.88, 7.505, 14.892], [7.823, 10.209, 16.558], [4.974, 2.16, 20.457], [10.463, 9.382, 12.309], [9.566, 10.271, 14.815], [9.258, 9.142, 13.444], [0.724, 5.268, 12.074], [3.5, 1.594, 18.568], [0.822, 6.265, 14.621], [4.754, 4.571, 13.568], [-0.358, 3.476, 16.749], [-0.242, 4.745, 15.503], [8.508, 1.009, 15.509], [3.486, 9.334, 18.208], [9.727, 7.734, 14.483], [4.398, 6.981, 17.045], [1.863, 1.648, 17.878], [6.435, 1.828, 18.535], [6.629, 4.8, 18.568], [6.185, 8.544, 16.605]]}, "run_times": ["melt and quench of 2 cells with the learned potential PET-MAD, 64 runs (165 atoms): 2,062 to 5,563 s each on 4 vCPUs (AMD EPYC, Intel Xeon).", "r²SCAN relaxation, 128 runs (165 atoms): 349 to 7,947 s each on 16 vCPUs (AMD EPYC, Intel Xeon).", "HSE06 single point, 4 runs (165 atoms): 695 to 924 s each on 16 vCPUs (AMD EPYC)."]}